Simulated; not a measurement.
{"formula": "CuMgGe2O6", "space_group": "C2/c", "property": "lattice thermal conductivity", "of": {"temperature_K": 300}, "method": {"name": "harmonic phonons by finite displacements in r²SCAN", "program": "Our DFT code for the forces and phonopy 4.13 for the interpolation, with our own scripts for the force constants and sums", "known_error": "In our tests of r²SCAN, 11 of 136 crystals with a measured structure had an imaginary mode, and in 7 crystals whose lowest mode was at 20i to 73i cm⁻¹, VASP's lay within 9 cm⁻¹ of it."}, "notes": ["Wavevectors q are in the reciprocal axes of the conventional cell.", "The remaining notes are on the crystal's structure and ground state.", "r²SCAN can choose the wrong magnetic order, or give one to a crystal that really has none."], "caution": "Some of these results are doubtful; see the notes after them.", "values": {"conductivity_W_per_m_K": null}, "structure": {"cell": {"a": 9.754, "b": 9.026, "c": 5.156, "beta": 103.87}, "sites": [["Cu", "4e", 0, 0.2335, 0.25], ["Mg", "4e", 0, 0.592, 0.25], ["Ge", "8f", 0.199, 0.093, 0.7704], ["O", "8f", 0.115, 0.2469, 0.6068], ["O", "8f", 0.1175, 0.4131, 0.1343], ["O", "8f", 0.1391, 0.0667, 0.0694]], "relaxed_in": "r²SCAN", "starting_structure": "a calculated one from the Alexandria database"}, "ground_state": {"method": "r²SCAN", "program": "our DFT code", "energy_above_hull_meV_per_atom": 34, "magnetic_order": "antiferromagnetic"}, "notes_on_the_results": {"notes": ["No conductivity was calculated, since the Boltzmann equation needs every phonon to be real.", "There are imaginary modes at 1 of the 6 wavevectors that were calculated. The lowest calculated mode is 55i cm⁻¹ at the zone-boundary point q = (1, 0, 0). It has 48% of its kinetic energy on Ge and 42% on O. O moves furthest. So the crystal would distort at 0 K, unless zero-point motion prevents it. Heat can make such a structure stable, which harmonic phonons can't show.", "The remaining notes are on the crystal's structure and ground state.", "Without a U, the gap in r²SCAN of a compound with moments on an open d shell can be several times too narrow."]}, "run_times": {"this_property": ["Our DFT code, r²SCAN single point, 139 runs (spin-polarised): from 20 s (20 atoms, 96 k-points) to 76 s (40 atoms, 48 k-points) on 16 vCPUs (AMD EPYC), summing to 1.8 h.", "Our DFT code, PBEsol+U single point, 4 runs (20 atoms, spin-polarised): from 15 s (24 k-points, light settings) to 28 s (48 k-points) on 4 vCPUs (AMD EPYC), summing to 84 s.", "Our DFT code, PBEsol+U single point (20 atoms, 180 k-points, spin-polarised): 28 s on 16 vCPUs (AMD EPYC).", "Our DFT code, PBEsol+U search for the lowest filling of the orbitals, 2 runs (20 atoms, 12 k-points, spin-polarised, light settings): 12 to 50 s each on 4 vCPUs (AMD EPYC).", "Our DFT code, PBEsol+U relaxation (20 atoms, 48 k-points, spin-polarised, 6 steps): 18 s on 16 vCPUs (AMD EPYC).", "Our DFT code, PBEsol+U single point with band energies, 3 runs (20 atoms, 180 k-points, spin-polarised): from 15 s (bands at 15 k-points) to 42 s (bands at 90 k-points) on 16 vCPUs (AMD EPYC), summing to 86 s.", "Our DFT code, PBEsol+U DFPT permittivity and Born charges with their ground state (20 atoms, 75 k-points, further k-points of its own for the field's response, spin-polarised): 65 s on 16 vCPUs (AMD EPYC).", "phonopy, phonon spectrum and thermal properties from given force constants (20 atoms): 6 s on 4 vCPUs (AMD EPYC).", "phonopy, phonon density of states from given force constants (20 atoms): 3 s on 4 vCPUs (AMD EPYC).", "Together these used 31 vCPU-hours."]}}